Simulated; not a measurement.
{"material": "amorphous Si₄₇Al₂₅Zn₁₆La₁₂ oxide", "nominal_atomic_percent": {"Al": 9.42, "La": 4.52, "O": 62.34, "Si": 17.7, "Zn": 6.03}, "how_its_cells_were_made": "The learned potential PET-MAD-S 1.6 cooled 6 melts of about 100 atoms (starting temperature 3700 to 4300 K) at 81 to 95 K/ps, with its pressure corrected to DFT's, to 45% of their starting temperature, and then to 300 K in a few ps. VASP, in r²SCAN+rVV10 without spin, then relaxed each glass's atoms and volume at 0 K. Springs kept the hot anions from pairing. So fast a quench leaves more disorder than a real glass has, and the composition may really crystallise or unmix.", "cells": 6, "density": {"method": "The volume that VASP's r²SCAN+rVV10 gave after the learned potential's quench.", "known_error": "It was 4% from the measured density (root mean square) in 45 oxide glasses and dense films.", "g_per_cm3": 3.42}, "thermal_conductivity": {"method": "Calculated by the harmonic theory of Allen and Feldman, in r²SCAN+rVV10 without spin, by our plane-wave PAW DFT code. That relaxed each cell's atoms again at its volume, to 0.003 eV/Å, and found its force constants by perturbation theory, at 500 eV and Γ. They were interpolated to 4×4×4 wavevectors, with the long-ranged forces of the Born charges. A mode's diffusivity sums its couplings to the others by the heat flux, and we gave that sum's delta function a Gaussian's standard deviation of 1.3 to 1.4 meV, which is four spacings of the lower half of the modes. The modes have Bose–Einstein statistics, and the structure is frozen at every temperature. Anharmonicity, the long free paths of sound waves, any electrons' heat and a film's interfaces are left out.", "known_error": "It usually reads low, and it failed its check on films. For about 55 bulk oxide glasses at room temperature, it gave a median 0.8 of the measured value, and 0.65 to 1.1 for eight in ten. About a quarter of those were measured as diffusivities, which we multiplied by our own heat capacities. For 19 oxide and nitride films the median was 0.8 too, but that range was 0.5 to 1.6, and it predicted the changes between one laboratory's films no better than assuming none. In–Zn and In–Ga–Zn oxides read 0.45 to 0.75, and no oxide of Hf or Zr could be checked. Other temperatures are nearly unchecked, and the cold values can be much lower still, as Si₃N₄'s was at 100 K.", "numerical_tests": "In tests on three to fourteen oxide cells each, other k-points, a higher cutoff or HSE06 moved the value at 300 K by under 2%. Twice the atoms moved Al₂O₃'s by 2%, and SiO₂'s by −1 ± 8%. VASP's force constants, with our own sum, agreed within 3% in two cells.", "cautions": ["Some of these results are doubtful; see the notes after them."], "at_300_k_w_per_m_k": 0.77, "its_standard_error_over_the_cells": 0.03, "by_cell_at_300_k_w_per_m_k": {"1": 0.797, "2": 0.872, "3": 0.674, "4": 0.797, "5": 0.743, "6": 0.734}, "thermal_diffusivity_at_300_k_mm2_per_s": 0.38, "by_temperature_w_per_m_k": {"100 K": 0.395, "150 K": 0.54, "200 K": 0.642, "250 K": 0.715, "300 K": 0.77, "400 K": 0.842, "500 K": 0.885, "600 K": 0.913}, "notes_on_the_results": {"cautions": ["In cell 3, some interpolated modes away from Γ are imaginary, and are left out."]}}, "minimum_thermal_conductivity": {"method": "Cahill and Pohl's formula, for comparison, with the speeds of sound from Voigt's averages of VASP's r²SCAN+rVV10 elastic constants. For those a learned potential proposed how the ions follow a strain.", "known_error": "For about 75 oxides and nitrides, the value at 300 K was a median 1.0 times the measured one, and 0.7 to 1.6 for eight in ten. Such cells' Young's moduli average about a fifth under the measured ones, so the speeds are probably a tenth low.", "longitudinal_and_transverse_speeds_km_per_s": [5.59, 3.07], "at_300_k_w_per_m_k": 1.0, "at_high_temperature_w_per_m_k": 1.2}, "thermodynamics": {"method": "Our harmonic sums over the same r²SCAN+rVV10 modes of our DFT code, at constant volume.", "known_error": "They weren't checked against measurements. They leave out anharmonicity, expansion, the glass transition and the configurational entropy.", "heat_capacity_j_per_g_k": {"100 K": 0.233, "150 K": 0.351, "200 K": 0.448, "250 K": 0.527, "300 K": 0.591, "400 K": 0.684, "500 K": 0.744, "600 K": 0.784}, "vibrational_entropy_at_300_k_j_per_k_and_mole_of_atoms": 16.7, "zero_point_energy_mev_per_atom": 89.7}, "vibrations": {"method": "Our sums over the same harmonic r²SCAN+rVV10 modes and Allen–Feldman diffusivities of our DFT code, with the cells pooled. A participation ratio is 1 where all atoms share a mode's energy equally.", "known_error": "They weren't checked against measurements. In four cells of various glasses, VASP's wavenumbers agreed within about 5 cm⁻¹ (root mean square). So small a cell describes the lowest band poorly, and overstates a localised mode's participation ratio.", "columns": ["per cent of the modes", "their mean diffusivity in mm²/s", "per cent of the conductivity at 300 K", "their mean participation ratio at Γ", "per cent of the infrared intensity at Γ, by the Born charges of every cell"], "by_wavenumber_per_cm": {"0 to 100": [7.9, 0.647, 20.2, 0.21, 0.8], "100 to 200": [15.1, 0.485, 28.2, 0.37, 3.0], "200 to 300": [13.0, 0.388, 18.1, 0.44, 3.5], "300 to 400": [12.4, 0.349, 13.9, 0.43, 5.8], "400 to 500": [11.3, 0.285, 9.0, 0.41, 11.0], "500 to 600": [8.0, 0.226, 4.3, 0.31, 7.0], "600 to 700": [6.1, 0.213, 2.5, 0.26, 7.3], "700 to 800": [6.3, 0.162, 1.6, 0.21, 8.7], "800 to 900": [4.2, 0.087, 0.4, 0.1, 10.3], "900 to 1000": [6.4, 0.153, 0.9, 0.13, 18.5], "1000 to 1100": [5.7, 0.167, 0.6, 0.12, 14.2], "1100 to 1200": [3.1, 0.179, 0.3, 0.08, 8.2], "1200 to 1300": [0.5, 0.146, 0.0, 0.03, 1.6]}}, "dielectric_response": {"method": "Perturbation theory in r²SCAN+rVV10 by our DFT code, on a shifted 2×2×2 mesh, with the ions' part from the harmonic modes at Γ. One soft mode can dominate that part in a cell, so these are medians over every cell.", "known_error": "These weren't themselves checked against measurements. In 356 oxide cells both constants were a median 2% above those of a method in VASP, whose static constant erred by about 25% against measured oxides. That one was 1.6 to 1.8 times too high for five of nine films with much La or Zr, and only 0.4 to 0.6 of the four highest measured constants, those of Nb₂O₅, SrTa₂O₆, LaLuO₃ and a bismuth borate.", "electronic_dielectric_constant": 2.73, "static_dielectric_constant": 8.35, "mean_born_charges_e": {"Al": 2.72, "La": 3.91, "O": -1.79, "Si": 3.17, "Zn": 2.07}}, "run_times": ["r²SCAN+rVV10 relaxation, perturbation theory with a field and Allen–Feldman sums in our DFT code, 6 runs (98 to 101 atoms): 413 to 490 s each on 16 vCPUs (AMD EPYC)."]}